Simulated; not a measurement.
{"formula": "Hf2ZrPd3", "space_group": "P4/mmm", "property": "Bader charges", "method": {"name": "r²SCAN, with Bader's analysis of the density", "program": "our DFT code", "known_error": "In our tests on over 100 crystals, our DFT code's and VASP's mean charges of an element differed by 0.01 e in the median, and by about 0.3 e at most, in perchlorates, where our DFT code's match a calculation with all the electrons."}, "notes": ["Sites are numbered by element in the order of the structure's list, and are given only where an element's atoms differ by 0.05 e or more.", "A Bader charge is not an oxidation state: in a salt it's usually smaller, and in an alloy it also counts how the atoms share the space.", "Our own script averages the atoms' charges, and gives any maximum of the density on a bond between two like atoms of a non-metal or metalloid to those atoms.", "Electrons between the atoms, as in an electride, count as an atom's unless the density has a maximum there.", "The values leave out spin–orbit coupling."], "caution": "The crystal's structure or ground state is in some doubt; see the notes after the results.", "structure": {"cell": {"a": 3.327, "c": 9.988}, "sites": [["Hf", "2g", 0, 0, 0.3345], ["Zr", "1a", 0, 0, 0], ["Pd", "1d", 0.5, 0.5, 0.5], ["Pd", "2h", 0.5, 0.5, 0.1898]], "relaxed_in": "r²SCAN", "starting_structure": "a calculated one from the Alexandria database"}, "values": {"mean_charges_e": {"Hf": 1.64, "Zr": 1.38, "Pd": -1.56}, "charges_of_unlike_sites_e": {"Pd1": -1.52, "Pd2": -1.57}, "mean_basin_volumes_Å3": {"Hf": 13.7, "Zr": 16.4, "Pd": 22.3}}, "ground_state": {"method": "r²SCAN", "program": "our DFT code", "energy_above_hull_meV_per_atom": 75, "magnetic_order": "ferromagnetic", "kind_of_order_is_decided_in_this_method": false}, "notes_on_the_results": {"notes": ["The remaining notes are on the crystal's structure and ground state.", "The magnetic order is undecided, since the lowest states are too close to rank with confidence. DFT often gives a metal weak moments that the real one lacks, so this one's may not be real."]}, "run_times": {"this_property": ["Our DFT code, r²SCAN single point with Bader charges (6 atoms, 1,024 k-points, spin-polarised): 96 s on 4 vCPUs (AMD EPYC)."]}}